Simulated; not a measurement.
{"title": "On InF₃(01-12), one In atom takes 1 CH₃ in exchange for the surface's halide", "sort": "ligand exchange", "process": "A model of a step in thermal atomic layer etching. Materials and reagents are varied systematically, so this pair needn't be a known or workable etch.", "surface": "InF₃(01-12). The reacting atom is one of the top In atoms, chosen for its low coordination. It starts with 6 F as neighbours, of which no F is terminal.", "notation": "Each energy is that of its equation's right side less the left, so it's negative where energy is released. What isn't in square brackets is a gas.", "series": [{"series": "On fluorides and fluorinated surfaces, a metal atom takes 1 CH₃ in exchange for the surface's halide", "what_changes": "the surface", "here": "InF₃(01-12)"}, {"series": "On InF₃(01-12), one In atom takes 1 of an anionic ligand in exchange for the surface's halide", "what_changes": "the ligand", "here": "CH₃"}, {"series": "On InF₃(01-12), one In atom takes one CH₃ after another", "what_changes": "their number", "here": 1}], "method": {"slab": "The slab was cut from the crystal, at r²SCAN+rVV10's lattice, as a stoichiometric and nonpolar one whose ending the learned potential PET-MAD chose. Both its sides were relaxed in r²SCAN+rVV10 before its lowest atoms were held. As it relaxed, the face rebuilt itself, so that its top octahedra share edges in pairs, and none has a terminal F. For this record DFT relaxed all but the 24 held atoms of the slab's 96 (In₂₄F₇₂), in a periodic cell of 11.46 by 11.74 Å at 61° (1.17 nm²) that is 30 Å high.", "dft": "Plane-wave PAW DFT in our DFT code, with a cutoff of 570 eV (around which the plane waves fade out), the Γ point alone, Gaussian smearing of 0.02 eV and a dipole correction. Each gas is one molecule in a box, at the same cutoff. Structures were converged on r²SCAN+rVV10's own forces, to 0.03 eV/Å unless a doubt says otherwise, by our optimiser, in which a learned potential only chooses the next point. Each energy is then a single point with a search for lower electronic states, magnetic ones included. The values in HSE06-D3(BJ), rev-vdW-DF2, RPBE and ωB97M-V are such single points on r²SCAN+rVV10's structures, and not those methods' own minima or saddles. RPBE has no dispersion term, so can put a state that dispersion binds, as it does a large adsorbed molecule, far too high.", "search": "Each changed surface was searched with the potential PET-MAD-S 1.6, learned from r²SCAN without spin, with D3(BJ) added, in 144 to 480 relaxations from random starts, short hot dynamics, ligands placed anew and hops of anions. Only forms in which every ligand is whole and bonded to the reacting atom, and no other metal atom has moved by over 1.6 Å, were counted. Those counts include a deeper search, from new starts and with more moves of anions, for the surface without its In atom and 3 F. The vacancy was also searched without the limit on moves, which found nothing over 0.1 eV below the given form. More starts were then made from these states' forms and their relatives' (with other ligands, or more or fewer, on this slab or a like one), and most were first relaxed and ranked with a second learned potential. Such a start led DFT to the given form of [the surface without its In atom and 3 F]. This record's counts and times leave out that ranking, and the starts that weren't kept. Molecules' shapes and spins were searched with the learned potential OrbMol-v2. DFT relaxed the lowest one or few of each, and its own lowest is given. A lower form may exist.", "crystal": "The bulk crystal is InF₃ in the space group R-3c, relaxed in r²SCAN+rVV10, with a 5×5×5 mesh of k-points."}, "known_errors": ["This sort missed our check against the temperatures at which chlorosilanes and TiCl₄ begin to etch fluoride powders, which tests only an order. Over 17 cases, the energy of an atom's whole removal from one flat face in r²SCAN+rVV10 put 28 of 38 like pairs (74%) in the measured order, where the mark was 75% and chance gives 50%. Those cases rest on seven slabs, and no other ligand or sort of surface was tested.", "A search with twice the effort and another seed led DFT to a form of one of the changed surfaces over 0.1 eV lower in 11 of 46 repeated cases (by up to 1.33 eV). Those repeats were made without any deeper search. On halides, slabs with 1.5 to 2.1 times the atoms changed 12 cases' energies by 0.076 eV on average (2.1% of their mean size), and by at most 0.22. VASP, on the same structures and where it found the same total moments, changed 26 cases' energies by 0.035 eV on average (1.3% of their mean size), and by at most 0.18. A finer k-mesh changed 24 cases' energies by 0.007 eV on average (0.2% of their mean size), and by at most 0.08.", "With two or more ligands on the atom, one search alone can miss a far lower form. ", "Molecules and crystals passed our check of the changes between like cases, against measured or tabulated enthalpies, which include the vibrations that these energies lack. r²SCAN+rVV10's mean errors, with their shares of the enthalpies' mean size, were 0.17 eV (5%) for 19 sublimations of halides, 0.10 eV (9%) for 13 gaseous dimers and adducts, 0.31 eV (33%) for 9 gas reactions that each exchange two to four F for Cl (half of it from InF₃ alone) and 0.33 eV (35%) for 4 reactions that form gaseous acetylacetonates. In the first two groups its values mostly lie above the enthalpies. On r²SCAN+rVV10's structures the four shares were 4, 8, 50 and 52% in HSE06-D3(BJ); 11, 10, 39 and 46% in rev-vdW-DF2; 43, 42, 41 and 53% in RPBE; 4, 5, 35 and 24% in ωB97M-V.", "Energies are electronic ones, extrapolated to no smearing, with no zero-point, thermal or entropy terms and no spin–orbit coupling. They hold for this slab and coverage, and the slab's size wasn't varied for this case.", "These are differences between minima. No barrier was calculated, nor any decomposition of the ligands, and each gas is the one written molecule, though some would condense or form larger ones."], "values": [{"quantity": "energy to take up the last ligand from its acid", "definition": "[the starting surface] + CH₄ → [the surface with 1 CH₃ on its In atom and 1 F fewer] + HF", "eV": {"r²SCAN+rVV10": 1.69, "HSE06-D3(BJ)": 1.46, "rev-vdW-DF2": 1.35, "RPBE": 1.42, "ωB97M-V": 1.61}, "agreement": "The 4 methods with dispersion agree on the sign, and span 0.34 eV, or 20% of r²SCAN+rVV10's value. RPBE, without dispersion, has the same sign as r²SCAN+rVV10."}, {"quantity": "energy for the atom to leave with its ligands", "definition": "[the surface with 1 CH₃ on its In atom and 1 F fewer] → [the surface without its In atom and 3 F] + InF₂(CH₃)", "eV": {"r²SCAN+rVV10": 3.59, "HSE06-D3(BJ)": 3.23, "rev-vdW-DF2": 2.82, "RPBE": 1.47, "ωB97M-V": 3.41}, "agreement": "The 4 methods with dispersion agree on the sign, and span 0.77 eV, or 21% of r²SCAN+rVV10's value. RPBE, without dispersion, has the same sign as r²SCAN+rVV10."}, {"quantity": "energy for the atom to leave as its plain halide", "definition": "[the starting surface] → [the surface without its In atom and 3 F] + InF₃", "eV": {"r²SCAN+rVV10": 4.86, "HSE06-D3(BJ)": 4.41, "rev-vdW-DF2": 3.85, "RPBE": 2.49, "ωB97M-V": 4.68}, "agreement": "The 4 methods with dispersion agree on the sign, and span 1.01 eV, or 21% of r²SCAN+rVV10's value. RPBE, without dispersion, has the same sign as r²SCAN+rVV10."}, {"quantity": "energy of the whole removal from this site", "definition": "[the starting surface] + CH₄ → [the surface without its In atom and 3 F] + InF₂(CH₃) + HF", "eV": {"r²SCAN+rVV10": 5.28, "HSE06-D3(BJ)": 4.7, "rev-vdW-DF2": 4.18, "RPBE": 2.89, "ωB97M-V": 5.02}, "agreement": "The 4 methods with dispersion agree on the sign, and span 1.10 eV, or 21% of r²SCAN+rVV10's value. RPBE, without dispersion, has the same sign as r²SCAN+rVV10."}, {"quantity": "energy of the whole removal from the bulk crystal", "definition": "[one In atom's share of the bulk crystal] + CH₄ → InF₂(CH₃) + HF", "eV": {"r²SCAN+rVV10": 4.09, "HSE06-D3(BJ)": 3.62, "rev-vdW-DF2": 3.27, "RPBE": 2.34, "ωB97M-V": 3.85}, "agreement": "The 4 methods with dispersion agree on the sign, and span 0.82 eV, or 20% of r²SCAN+rVV10's value. RPBE, without dispersion, has the same sign as r²SCAN+rVV10."}, {"quantity": "dimerisation energy of the product", "definition": "2 InF₂(CH₃) → (InF₂(CH₃))₂", "eV": {"r²SCAN+rVV10": -2.22, "HSE06-D3(BJ)": -2.0, "rev-vdW-DF2": -1.85, "RPBE": -1.46, "ωB97M-V": -2.13}, "agreement": "The 4 methods with dispersion agree on the sign, and span 0.37 eV, or 17% of r²SCAN+rVV10's value. RPBE, without dispersion, has the same sign as r²SCAN+rVV10."}], "states": {"about": "All of these are r²SCAN+rVV10's, unless a key names another method. An atom's number is its place in the cell, and a bonded neighbour is any atom within about 1.3 times the sum of the covalent radii. A slab's gap and edges are those of the whole thin slab at its k-points, surface states and underside included, so they aren't the material's own. Where a molecule has no bound empty level, its LUMO is a state of its box. The dipole is the whole cell's, and is positive where its positive end is on top. Numbers differ from state to state. Positions are those of the reacting atom, its ligands and their bonded neighbours, or of the atoms around a vacancy, with the vacuum along +z.", "each": [{"state": "the starting surface", "formula": "In₂₄F₇₂", "bonded_neighbours_Å": {"In22": "F41 2.08, F42 2.08, F74 2.09, F86 2.09, F88 2.10, F91 2.13"}, "bonds_that_tie_it_to_the_surface_Å": {"In22": [2.08, 2.08, 2.09, 2.09, 2.1, 2.13]}, "bader_charges_e": {"In22": 2.23}, "gap_eV": {"r²SCAN+rVV10": 4.75, "HSE06-D3(BJ)": 6.19}, "band_edges_from_the_vacuum_eV": {"r²SCAN+rVV10": {"highest_filled": -9.62, "lowest_empty": -4.87}, "HSE06-D3(BJ)": {"highest_filled": -10.73, "lowest_empty": -4.55}}, "dipole_e_Å": -0.01, "positions_Å": "In22 2.01 -0.08 14.93; F41 0.46 1.10 15.64; F42 1.37 0.62 13.08; F74 3.32 1.38 15.64; F86 3.42 -1.03 13.72; F88 0.45 -1.48 14.90; F91 3.22 -1.28 16.20"}, {"state": "the surface with 1 CH₃ on its In atom and 1 F fewer", "formula": "In₂₄CH₃F₇₁", "other_starts_relaxed_by_dft_lie_higher_by_eV": [0.29, 0.35, 0.49], "bonded_neighbours_Å": {"In22": "F42 2.11, F41 2.13, F87 2.19, F90 2.20, F74 2.23, C96 2.14"}, "bonds_that_tie_it_to_the_surface_Å": {"In22": [2.11, 2.13, 2.19, 2.2, 2.23]}, "ligands'_bonds_to_metal_atoms_Å": ["CH₃: C96–In22 2.14"], "rise_from_its_starting_place_Å": 0.25, "bader_charges_e": {"In22": 1.91, "C96": -0.35, "sum over the ligands": -0.32}, "gap_eV": {"r²SCAN+rVV10": 2.53, "HSE06-D3(BJ)": 3.42}, "band_edges_from_the_vacuum_eV": {"r²SCAN+rVV10": {"highest_filled": -7.23, "lowest_empty": -4.7}, "HSE06-D3(BJ)": {"highest_filled": -7.8, "lowest_empty": -4.39}}, "dipole_e_Å": 0.08, "positions_Å": "In22 1.85 -0.13 15.18; F41 0.11 1.03 15.58; F42 1.55 0.54 13.20; F74 3.26 1.54 15.59; F87 0.29 -1.52 14.51; F90 3.58 -1.05 14.18; C96 2.23 -0.96 17.12; H97 3.31 -1.04 17.29; H98 1.82 -0.27 17.85; H99 1.76 -1.94 17.22"}, {"state": "CH₄", "formula": "CH₄", "bonded_neighbours_Å": {"H1": "C2 1.09"}, "bader_charges_e": {"H1": -0.01, "C2": 0.02}}, {"state": "HF", "formula": "HF", "bonded_neighbours_Å": {"H1": "F2 0.92"}, "bader_charges_e": {"H1": 0.72, "F2": -0.72}}, {"state": "the surface without its In atom and 3 F", "formula": "In₂₃F₆₉", "other_starts_relaxed_by_dft_lie_higher_by_eV": [0.22, 0.49, 0.71, 0.75], "bonded_neighbours_Å": {"F41": "In21 2.05, In8 2.10", "In21": "F40 1.93, F34 2.05, F41 2.05, F81 2.09, F69 2.09", "F40": "In21 1.93", "F84": "In9 2.07, In23 2.17", "F72": "In20 2.10, In17 2.14", "In23": "F59 2.07, F75 2.09, F68 2.10, F87 2.10, F74 2.15, F84 2.17", "F87": "In23 2.10, In9 2.14", "In9": "F84 2.07, F77 2.09, F82 2.10, F88 2.10, F43 2.10, F87 2.14"}, "gap_eV": {"r²SCAN+rVV10": 3.93, "HSE06-D3(BJ)": 5.39}, "dipole_e_Å": -0.36, "positions_Å": "In9 -5.19 -0.58 14.92; In21 -0.12 1.24 14.42; In23 -7.16 -3.26 14.96; F40 -0.06 1.31 16.34; F41 1.30 0.51 13.12; F72 3.00 3.24 15.85; F84 -6.94 -1.30 14.07; F87 -6.02 -2.05 16.24"}, {"state": "InF₂(CH₃)", "formula": "InCH₃F₂", "bonded_neighbours_Å": {"In1": "F2 1.95, F3 1.95, C4 2.12"}, "bader_charges_e": {"In1": 1.68, "F2": -0.73, "F3": -0.73, "C4": -0.34}, "homo_lumo_gap_eV": {"r²SCAN+rVV10": 5.74, "HSE06-D3(BJ)": 6.69}, "positions_Å": "In1 7.63 8.16 8.41; F2 7.66 6.83 9.83; F3 6.00 9.18 8.69; C4 9.08 8.45 6.89; H5 10.00 8.82 7.35; H6 9.28 7.49 6.41; H7 8.70 9.17 6.17"}, {"state": "InF₃", "formula": "InF₃", "bonded_neighbours_Å": {"In1": "F4 1.92, F3 1.92, F2 1.92"}, "bader_charges_e": {"In1": 2.05, "F4": -0.68}}, {"state": "(InF₂(CH₃))₂", "formula": "In₂C₂H₆F₄", "other_starts_relaxed_by_dft_lie_higher_by_eV": [0.1], "bonded_neighbours_Å": {"In1": "F3 1.95, F2 2.11, F9 2.11, C4 2.11", "In8": "F10 1.94, F9 2.13, F2 2.13, C11 2.12"}, "bader_charges_e": {"In1": 1.73, "In8": 1.73, "F10": -0.73, "C11": -0.34}}]}, "run_times": ["r²SCAN+rVV10 relaxation in our DFT code, with the learned potential PET-MAD choosing the steps, 15 runs (92 to 99 atoms): 27 to 92 s each on 16 vCPUs (AMD EPYC, AMD EPYC 9755).", "r²SCAN+rVV10 single point in our DFT code, with a search for lower electronic states, 15 runs (92 to 99 atoms): 34 to 104 s each on 16 vCPUs (AMD EPYC, AMD EPYC 9755).", "search for low forms with the learned potential PET-MAD and D3(BJ), 5 runs (92 to 99 atoms): 863 to 2,732 s each on 16 vCPUs (AMD EPYC).", "search for low forms with the learned potential PET-MAD and D3(BJ) (96 atoms): 1,426 s on 32 vCPUs (AMD EPYC).", "rev-vdW-DF2 single point in our DFT code, with a search for lower electronic states, 4 runs (92 to 99 atoms): 29 to 76 s each on 16 vCPUs (AMD EPYC, AMD EPYC 9755).", "RPBE single point in our DFT code, with a search for lower electronic states, 4 runs (92 to 99 atoms): 19 to 54 s each on 16 vCPUs (AMD EPYC, AMD EPYC 9755).", "HSE06-D3(BJ) single point in our DFT code, with a search for lower electronic states, 3 runs (92 to 99 atoms): 15 to 16 s each on one H200.", "ωB97M-V single point in our DFT code, with a search for lower electronic states, 3 runs (92 to 99 atoms): 20 to 52 s each on one H200.", "search for a molecule's low forms with the learned potential OrbMol-v2, 5 runs (2 to 13 atoms): 12 to 46 s each on 8 vCPUs (AMD EPYC).", "r²SCAN+rVV10 relaxation of a molecule in our DFT code, with the learned potential OrbMol-v2 choosing the steps, 6 runs (2 to 14 atoms): 12 to 45 s each on 16 vCPUs (AMD EPYC).", "r²SCAN+rVV10 single point of a molecule in our DFT code, with a search for lower electronic states, 4 runs (2 to 7 atoms): 32 to 51 s each on 8 vCPUs (AMD EPYC).", "rev-vdW-DF2 single point of a molecule in our DFT code, with a search for lower electronic states, 4 runs (2 to 7 atoms): 18 to 37 s each on 8 vCPUs (AMD EPYC).", "RPBE single point of a molecule in our DFT code, with a search for lower electronic states, 4 runs (2 to 7 atoms): 9 to 23 s each on 8 vCPUs (AMD EPYC).", "HSE06-D3(BJ) single point of a molecule in our DFT code, with a search for lower electronic states, 4 runs (2 to 7 atoms): 19 to 50 s each on 8 vCPUs (AMD EPYC).", "ωB97M-V single point of a molecule in our DFT code, with a search for lower electronic states, 3 runs (2 to 5 atoms): 58 to 72 s each on 8 vCPUs (AMD EPYC).", "HSE06-D3(BJ) single point in our DFT code, with a search for lower electronic states (92 atoms): 12 s on one H100.", "ωB97M-V single point in our DFT code, with a search for lower electronic states (92 atoms): 25 s on one H100.", "a run of our DFT code that needed more memory (7 atoms): 72 s on 8 vCPUs (AMD EPYC).", "ωB97M-V single point of a molecule in our DFT code, with a search for lower electronic states (7 atoms): 15 s on one H200.", "r²SCAN+rVV10 single point of a molecule in our DFT code, with a search for lower electronic states, 2 runs (14 atoms): 43 to 63 s each on 16 vCPUs (AMD EPYC).", "rev-vdW-DF2 single point of a molecule in our DFT code, with a search for lower electronic states (14 atoms): 52 s on 16 vCPUs (Intel Xeon).", "RPBE single point of a molecule in our DFT code, with a search for lower electronic states (14 atoms): 21 s on 16 vCPUs (AMD EPYC).", "HSE06-D3(BJ) single point of a molecule in our DFT code, with a search for lower electronic states (14 atoms): 14 s on one H100.", "ωB97M-V single point of a molecule in our DFT code, with a search for lower electronic states (14 atoms): 27 s on one H100.", "r²SCAN+rVV10 single point of the bulk crystal in our DFT code, with a search for lower electronic states (8 atoms): 4 s on 16 vCPUs (AMD EPYC).", "rev-vdW-DF2 single point of the bulk crystal in our DFT code, with a search for lower electronic states (8 atoms): 5 s on 16 vCPUs (AMD EPYC).", "RPBE single point of the bulk crystal in our DFT code, with a search for lower electronic states (8 atoms): 4 s on 16 vCPUs (AMD EPYC).", "HSE06-D3(BJ) single point of the bulk crystal in our DFT code, with a search for lower electronic states (8 atoms): 83 s on 16 vCPUs (AMD EPYC).", "ωB97M-V single point of the bulk crystal in our DFT code, with a search for lower electronic states (8 atoms): 22 s on one H200."]}